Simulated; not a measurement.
{"what": "Modifying a surface, as before an etch: OH replaced by Cl, on a rearranged form of amorphous Ta₂O₅ with OH", "coverage": "4 exchanges in the cell, which is 3.1 per nm²", "series": "The coverage changes, through 1, 2, 3 and 4 in the cell.", "method": "Plane-wave PAW DFT in our DFT code, with a smooth cutoff centred on 570 eV, a Γ-centred 2×2 mesh, a dipole correction, and Gaussian smearing of 0.02 eV, extrapolated to zero. Slabs and gases were relaxed in r²SCAN+rVV10. RPBE, rev-vdW-DF2 and HSE06 are single points on the r²SCAN+rVV10 structures and lattice, and of those only rev-vdW-DF2 has dispersion. The cell keeps the untreated lattice, so a modified layer can be strained. Energies have no zero-point, thermal or spin–orbit terms, and none is a barrier. Each slab's energy had a search for lower electronic states, spin-polarised ones included (a lighter one in HSE06). Each gas is the lowest of a few shapes, in each functional's own lowest spin, which needn't be the measured ground state.", "starting_surface": "Ta₂₄H₁₂O₆₆, over 127.0 Å². The slab was cut from a glass that the learned potential PET-MAD-S 1.6 quenched from the melt, and that r²SCAN+rVV10 relaxed to zero stress. Its lower part is held, and carries three split water molecules. That potential placed the water, and annealed the slab, and r²SCAN+rVV10 then chose among several forms. This is one patch of 1.3 nm² of one glass, whose sites differ from each other and from other patches'. All that, and any count in its name, describes the surface as it was first made. A further search with nothing added, on learned potentials and then in DFT, found a rearranged form, which is the start here. Its energy against the first, in eV a cell, is -1.00 in r²SCAN+rVV10, -0.46 in RPBE and -0.94 in rev-vdW-DF2. Back bonds broken: 5 Ta–O. New ones: 2 Ta–O. It has 2 fewer OH and 1 more H₂O. Some H has gone into the slab, down to 3.2 Å under the first form's top cation. Atoms other than H, N, O, S and halogens that lie over 1.2 Å from the first places that they best match: 1 Ta (up to 2.4 Å). A real surface needn't have this form.", "search": "Basin hopping with short anneals, on the learned potentials PET-MAD-XS and PET-MAD-S (1.6), which have no spin, tried 5,481 structures, with the added atoms on the surface, in its bonds and beneath it. From the lowest, 200 more were tried on another learned potential. The lowest from a search that began on the surface as it was first made was a start and a candidate too. The lowest structures at a neighbouring coverage (after a further search) and with other added elements were also tried here, first on a learned potential. The surface's own atoms could move, but none was added or lost beyond the exchange, which fixes only the net composition. A structure didn't count if a molecule had come off (but for a hydride that hydrogen bonds hold), if two like added atoms had bonded, if one lay among the held atoms, or if it stood over 6 Å above the starting top. DFT calculated 20 of them and relaxed 12, with PET-MAD-S choosing the optimiser's steps. The lowest in this cell needn't be the real surface's form, nor one that it can reach.", "known_errors": "This surface's values haven't been checked against measurements. On elemental metals, r²SCAN+rVV10 overbound 14 measured adatoms by a mean 12% of their bonds (0.41 eV), and RPBE erred by 5%. Against nine measured enthalpies of reactions among main-group gases, the bare electronic energies were off by a mean 2% (0.16 eV) in r²SCAN+rVV10, 8% in RPBE, 5% in rev-vdW-DF2 and 2% in HSE06. Against four of tungsten's fluorides, which also lack spin–orbit coupling, r²SCAN+rVV10 overbound by a mean 7% (0.9 eV). Removal energies haven't been checked against measurements, and aren't etch rates. They can jump by several eV between coverages, with how well the hole heals. Of about 1,600 whose remaining atoms another calculation also reached, a fifth were over 10% lower with the rest in its lowest known form. RPBE's removal energies can be far below the others'. In one test each on Si, TiN and HfO₂, relaxing the slabs in RPBE at its own volume raised them by 1, 5 and 19% (up to 0.65 eV), which closed under a fifth of that difference. A second search, twice as hard and from another seed, ended over 0.05 eV a cell above or below the first in 3 of 78 plain overlayers, and in 33 of 76 rebuilt layers. Those 33 differed by a median 3% of the mean reaction energy (0.04 eV), and four by over 10%. On the same structures and one k-point, VASP differed from our DFT code by a mean 0.7% in both 173 reaction energies (0.01 eV) and 100 removal energies (0.03 eV). Lower structures can still have been missed. A rebuilt layer's shift of levels depends on the structure that its search ended in, which all the methods share. In 76 such layers a second search moved it by a mean 22% (0.24 eV) in r²SCAN+rVV10, and by up to 2 eV, with a change of sign. It moved 78 plain overlayers' shifts by a mean 4%, and seven of those by 0.05 to 0.5 eV.", "lowest_structure_in_r²SCAN+rVV10": "Back bonds broken in the cell, besides those of the atoms that were exchanged: 0. Added atoms that lie beneath a neighbour: 1.", "reaction_energies_eV (negative is downhill)": [{"reaction": "OH(surface) + HCl(g) → Cl(surface) + H₂O(g)", "mean_from_the_starting_surface": {"r²SCAN+rVV10": -0.13, "RPBE": -0.07, "rev-vdW-DF2": -0.12, "HSE06": -0.11}, "methods_on_its_sign": "they agree", "mean_from_3_to_4_in_the_cell": {"r²SCAN+rVV10": -0.01, "RPBE": 0.25, "rev-vdW-DF2": 0.01, "HSE06": 0.09}}, {"reaction": "OH(surface) + 1/2 Cl₂(g) → Cl(surface) + 1/2 O₂(g) + 1/2 H₂(g)", "mean_from_the_starting_surface": {"r²SCAN+rVV10": 1.39, "RPBE": 1.38, "rev-vdW-DF2": 1.44, "HSE06": 1.53}, "methods_on_its_sign": "they agree"}], "the_modified_layer": {"about": "All in r²SCAN+rVV10, as means over each group. For the surface's own atoms, two numbers are the values before and after the modification. Bonds are judged by distance. A back bond joins two of the starting surface's atoms, other than H and terminal groups, and counts as broken once it's 25% longer or another atom has gone into it. ICOHP (more negative for a stronger covalent bond, and not a bond energy) and the bond order ICOBI come from our DFT code's own, still provisional projection, and compare only between bonds of the same elements. Bader's charges are left out where their basins are in doubt. Löwdin's depend on the projection, and show only trends.", "added_atoms": [{"atoms": "3 Cl, bonded to 1 Ta", "height_over_those_Å": 1.69, "Bader_charge_e": -0.6, "Löwdin_charge_e": -0.31, "Cl–Ta": {"length_Å": 2.37, "range_Å": [2.32, 2.4], "ICOHP_eV": -4.95, "ICOBI": 0.81}}, {"atoms": "1 Cl, bonded to 1 Ta, with at least one of those over 0.6 Å above it", "height_over_those_Å": -1.46, "Bader_charge_e": -0.61, "Löwdin_charge_e": -0.32, "Cl–Ta": {"length_Å": 2.383, "ICOHP_eV": -4.49, "ICOBI": 0.72}}], "lowest_and_highest_added_atom_over_the_starting_top_Å": [-5.46, -0.25], "mean_distance_to_the_nearest_like_added_atom_Å": {"Cl": 4.05}, "the_surface's_atoms": [{"atoms": "2 Ta, bonded to 1 Cl of the added atoms", "rise_Å": 0.08, "Bader_charge_e": [3.03, 2.96], "change_of_Löwdin_charge_e": -0.07, "back_bonds_an_atom": {"before": 5.0, "kept": 5.0}, "kept_back_bonds": {"to": "O", "length_Å": [2.026, 2.009], "ICOHP_eV": [-5.81, -6.1], "ICOBI": [0.713, 0.767]}}, {"atoms": "1 Ta, bonded to 2 Cl of the added atoms", "rise_Å": 0.03, "Bader_charge_e": [3.09, 2.95], "change_of_Löwdin_charge_e": -0.2, "back_bonds_an_atom": {"before": 4.0, "kept": 4.0}, "kept_back_bonds": {"to": "O", "length_Å": [1.994, 1.982], "ICOHP_eV": [-5.85, -5.9], "ICOBI": [0.702, 0.738]}}], "broken_back_bonds_in_the_cell": 0}, "levels_eV": {"about": "The edges are the highest filled and lowest empty levels on the mesh, from the vacuum over the top face. The whole slab's are often states of its untreated back, so the upper half's take only levels with a third or more of their weight above about the starting slab's middle, and can jump by 1 eV or more as a level crosses that share. They are a thin slab's, which may be surface states, and aren't the bulk's ionisation energy or electron affinity.", "edges": {"r²SCAN+rVV10": {"before": {"whole_slab": [-7.5, -3.76], "upper_half": [-7.5, -3.62]}, "after": {"whole_slab": [-8.07, -4.72], "upper_half": [-8.07, -4.62]}}, "HSE06": {"before": {"whole_slab": [-8.31, -3.5], "upper_half": [-8.31, -3.35]}, "after": {"whole_slab": [-8.68, -4.46], "upper_half": [-8.68, -4.33]}}}, "rise_of_the_vacuum_level_over_the_held_atoms'_potential": {"r²SCAN+rVV10": 0.94, "RPBE": 0.94, "rev-vdW-DF2": 0.9, "HSE06": 0.92}}, "other_structures": {"others_that_r²SCAN+rVV10_relaxed_to_within_0.01_to_0.2_eV_a_cell": 4, "some_with_other_sites_or_bonds (which needn't be the next lowest)": [{"r²SCAN+rVV10_energy_above_this_one_eV_a_cell": 0.56, "added_atoms": "3 Cl bonded to 1 Ta; 1 Cl bonded to 2 Ta. Broken bonds of the surface's own: 0. New ones: 1."}]}, "structure": {"about": "Relaxed in r²SCAN+rVV10, in Cartesian Å, and without its 34 deepest atoms.", "cell": [[11.128, 0.0, 0.0], [-0.443, 11.412, 0.0], [0.0, 0.0, 32.0]], "added": ["Cl 4.61 0.40 14.30", "Cl 7.08 10.32 14.12", "Cl 0.86 11.15 11.99", "Cl 5.47 2.18 9.09"], "others": ["H 8.50 10.98 12.78", "Ta 5.37 10.91 12.54", "O 4.60 9.12 12.44", "H 9.86 11.29 11.98", "O 6.73 1.25 11.98", "O 8.88 11.29 11.93", "O 5.71 6.82 11.40", "O 3.93 11.41 11.33", "O 8.48 5.99 11.22", "O 6.56 10.19 11.13", "O 0.26 6.70 11.01", "O 6.61 4.00 11.00", "Ta 4.19 8.02 10.96", "O 3.04 6.44 10.91", "O 8.96 8.74 10.86", "O 2.60 9.06 10.65", "O 9.21 2.92 10.62", "Ta 7.35 2.22 10.55", "Ta 6.78 5.74 10.39", "Ta 2.51 10.92 10.26", "Ta 9.67 7.13 10.22", "Ta 8.10 10.35 10.10", "Ta 1.56 5.79 9.96", "O 0.86 3.90 9.93", "O 2.46 1.37 9.75", "O 9.89 11.07 9.63", "O 7.94 0.72 9.55", "O 4.88 8.60 9.34", "O 10.17 5.42 9.13", "Ta 10.05 3.59 9.08", "O 3.04 4.41 9.07", "O 7.86 6.85 8.99", "O 5.51 5.59 8.85", "O 10.45 8.06 8.72", "O 3.71 10.84 8.71", "O 1.11 10.19 8.70", "O 0.06 2.04 8.65", "Ta 2.00 2.76 8.62", "O 8.00 3.61 8.62", "O 7.71 9.43 8.44", "O 1.48 6.77 8.44", "Ta 0.14 0.05 8.13", "Ta 4.41 4.67 7.62", "Ta 4.37 9.50 7.61", "Ta 0.80 8.48 7.56", "O 2.81 8.55 7.39", "Ta 7.49 7.90 7.37", "O 1.76 1.00 7.23", "O 1.22 3.88 7.19", "O 3.56 2.83 7.17", "O 9.65 0.66 7.04", "O 10.44 9.96 7.01", "O 5.70 8.03 6.97", "O 9.86 3.81 6.90", "Ta 7.89 4.03 6.81", "O 5.81 10.59 6.65", "O 5.95 4.17 6.62", "O 8.09 5.99 6.47", "O 3.65 5.79 6.38", "O -0.25 7.55 6.13"]}, "run_times": ["r²SCAN+rVV10 relaxation of the starting surface in our DFT code, with other functionals' single points, 2 runs (102 atoms): 768 to 1,795 s each on 16 vCPUs (AMD EPYC, AMD EPYC 9755).", "r²SCAN+rVV10 relaxations of a gas in our DFT code, with other functionals' single points, 5 runs (2 to 3 atoms): 29 to 800 s each on 8 vCPUs (AMD EPYC).", "r²SCAN+rVV10 relaxations with the treatment undone, in our DFT code (102 atoms): 1,117 s on 16 vCPUs (AMD EPYC 9755).", "HSE06 single points in our DFT code, from r²SCAN+rVV10's states, 2 runs (98 to 102 atoms): 64 to 68 s each on one H100.", "basin hopping on the learned potentials PET-MAD-XS and PET-MAD-S (1.6), 3 runs (98 atoms): 821 to 1,331 s each on 16 vCPUs (AMD EPYC, Intel Xeon).", "random changes to structures, with no calculation: 7 s on 4 vCPUs (AMD EPYC).", "relaxations with a learned potential, and not DFT, 4 runs (98 atoms): 1 to 27 s each on one shared H100.", "r²SCAN+rVV10 relaxations of a coverage's candidates in our DFT code, with other functionals' single points (98 atoms): 5,508 s on 16 vCPUs (AMD EPYC 9755).", "a look for atoms to remove, on the learned potential PET-MAD-S (1.6): 1 s on 16 vCPUs (AMD EPYC 9755)."]}